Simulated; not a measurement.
{"material": "amorphous Pr₂Zr₂O₇ on 4H-SiC", "family": "amorphous insulators on GaN and silicon carbide", "design": {"channel": "4H-SiC", "host": "Zr", "guest": "Pr", "share": 0.5, "nitrogen": 0}, "what": "one cell of amorphous Pr₂Zr₂O₇", "formula": "Pr18Zr18O63", "method": "Quenched from the melt with the learned potential PET-MAD, which also gave the vibrations, and relaxed with its cell in r²SCAN (our DFT code). The gap with vibrations is from one snapshot, so its difference from the gap at rest is noisy. A gap is at Γ. It passes over one filled level for every 20 anions, and up to as many empty ones that are spread over fewer than ten atoms. The optical permittivity is from r²SCAN in VASP.", "check_against_measurements": {"summary": "Barriers for holes were compared with 18 photoemission values from three groups, mostly of simple oxides on GaN. A change of insulator within one group's values was 0.63 eV off, against 1.03 eV for predicting no change, but among the metal oxides alone it was hardly better than predicting no change. Barriers for electrons failed the same check (1.6 eV off, no better than no change), and oxynitrides, the interface's own dipole and the other properties are unchecked.", "properties": {"barrier for holes": {"bar": "missed, with an error in a change of 0.63 eV, where 0.5 was allowed and predicting no change gives 1.03", "least_change_taken_as_resolved": "0.65 eV"}}, "failed": {"barrier for electrons": "an error in a change of 1.63 eV, against a bar of 0.50 and 1.60 for predicting no change"}}, "known_limit": "Against 12 measured cases on GaN and SiC, ten of this method's conduction edges were within about 0.8 eV, as often high as low. MgO's was about 3 eV too low, and that of an oxide of Al and Ti 1.5 eV too high. So a change in the barrier for electrons between insulators was no better than predicting none. Where our DFT code holds a lanthanide's 4f shell in the core, it uses pslibrary's PAW files with an added f projector. That projector was set by agreement with VASP, so a repeat in VASP isn't wholly independent.", "caveats": ["The learned potential treated Pr as La. DFT has Pr with its 4f shell in the core, so the edges leave out any 4f levels.", "By our own rule, a cell is partly crystallised if its cations' strongest Bragg peak is over half a perfect crystal's. Glassy ones have 0.15 to 0.4 of it, and some lie between.", "The hybrid's gaps of these glasses can miss those of real films by about 2 eV either way. Silica's is 9.9 eV against a measured 8.9 (Afanas'ev and Stesmans, 2000), and MgO's barriers on GaN are 2.3 eV for holes and 0.1 for electrons, against a measured 1.2 and 2.8 (Supardan and colleagues, 2019)."], "quench_ps": 14.4, "partly_crystallised": false, "density_g_cm3": 6.095, "optical_permittivity_zz": 4.376, "gap_ev": {"r2scan": 4.132, "hse06": 5.159, "dielectric_dependent_pbe0": 5.718, "dielectric_dependent_pbe0_with_vibrations": 5.615}, "cations": {"Pr": {"anions_around": 7.167, "median_bond_angstrom": 2.469}, "Zr": {"anions_around": 6.556, "median_bond_angstrom": 2.144}}, "largest_force_left_ev_angstrom": 0.025, "structure_from_learned_potential": {"lattice_angstrom": [[11.223, 0.0, 0.0], [0.0, 11.223, 0.0], [0.0, 0.0, 11.223]], "sites_fractional": [["Pr", 0.9868, 0.1863, 0.5796], ["O", 0.6975, 0.1562, 0.5222], ["O", 0.1719, 0.5064, 0.2743], ["Zr", 0.4759, 0.4382, 0.7269], ["Pr", 0.2656, 0.3795, 0.4268], ["Zr", 0.7297, 0.6867, 0.6285], ["Zr", 0.5664, 0.8475, 0.4137], ["Pr", 0.1916, 0.3713, 0.0924], ["O", 0.5203, 0.726, 0.2755], ["O", 0.7198, 0.8692, 0.3088], ["O", 0.4778, 0.7386, 0.903], ["Zr", 0.0098, 0.5787, 0.2864], ["O", 0.4584, 0.6071, 0.0765], ["O", 0.6107, 0.5364, 0.6219], ["O", 0.1727, 0.0238, 0.1352], ["Zr", 0.3419, 0.6139, 0.9078], ["Zr", 0.1697, 0.883, 0.2679], ["O", 0.0023, 0.5096, 0.0809], ["Pr", 0.7198, 0.0834, 0.317], ["Zr", 0.1887, 0.3687, 0.7767], ["O", 0.9084, 0.7328, 0.9543], ["O", 0.8522, 0.1459, 0.7577], ["O", 0.1998, 0.241, 0.9106], ["O", 0.9456, 0.5984, 0.4453], ["Zr", 0.8613, 0.3776, 0.1087], ["Pr", 0.759, 0.3602, 0.3993], ["O", 0.3759, 0.5911, 0.727], ["O", 0.4695, 0.3974, 0.5177], ["Zr", 0.6975, 0.657, 0.2397], ["Pr", 0.8953, 0.8236, 0.4321], ["Pr", 0.4039, 0.1576, 0.846], ["O", 0.7417, 0.2654, 0.1848], ["O", 0.7353, 0.525, 0.1035], ["O", 0.8106, 0.2999, 0.9536], ["Pr", 0.6815, 0.1251, 0.0042], ["Pr", 0.5007, 0.849, 0.0822], ["O", 0.6953, 0.6635, 0.4371], ["Pr", 0.544, 0.4126, 0.0838], ["O", 0.4818, 0.2208, 0.035], ["O", 0.6106, 0.501, 0.3067], ["Pr", 0.9957, 0.1587, 0.9133], ["O", 0.1608, 0.0763, 0.6363], ["O", 0.2828, 0.87, 0.6282], ["O", 0.5645, 0.2392, 0.3484], ["O", 0.1273, 0.7341, 0.3568], ["Zr", 0.8896, 0.846, 0.1049], ["Zr", 0.3363, 0.6067, 0.2099], ["O", 0.3742, 0.4246, 0.2043], ["O", 0.8789, 0.7038, 0.236], ["O", 0.3582, 0.9615, 0.931], ["O", 0.152, 0.0348, 0.383], ["O", 0.977, 0.9418, 0.2553], ["Zr", 0.2026, 0.9061, 0.994], ["O", 0.4739, 0.7365, 0.5349], ["O", 0.8107, 0.5646, 0.7518], ["Zr", 0.5187, 0.2042, 0.5335], ["Pr", 0.9957, 0.5409, 0.6343], ["O", 0.5199, 0.0155, 0.4026], ["O", 0.2048, 0.7499, 0.8908], ["O", 0.1246, 0.5305, 0.8417], ["O", 0.9298, 0.9806, 0.5766], ["O", 0.5764, 0.0312, 0.1593], ["O", 0.313, 0.8774, 0.3968], ["O", 0.906, 0.4309, 0.2809], ["O", 0.5742, 0.2712, 0.7048], ["O", 0.5873, 0.0243, 0.8507], ["Zr", 0.2867, 0.0286, 0.524], ["O", 0.1962, 0.2462, 0.2625], ["Pr", 0.4638, 0.8566, 0.7423], ["Pr", 0.7658, 0.353, 0.7544], ["O", 0.14, 0.6913, 0.602], ["Pr", 0.7034, 0.6439, 0.9173], ["O", 0.4419, 0.0619, 0.6345], ["Pr", 0.0726, 0.8746, 0.6978], ["O", 0.0181, 0.312, 0.7704], ["O", 0.344, 0.3074, 0.7033], ["O", 0.8645, 0.3677, 0.5704], ["Zr", 0.2761, 0.7311, 0.5032], ["O", 0.0747, 0.7933, 0.1001], ["O", 0.1436, 0.391, 0.5885], ["Zr", 0.0646, 0.643, 0.975], ["O", 0.0812, 0.9691, 0.8831], ["O", 0.3501, 0.1842, 0.449], ["O", 0.8983, 0.7464, 0.6302], ["O", 0.3546, 0.4327, 0.9022], ["O", 0.35, 0.5878, 0.4036], ["O", 0.8509, 0.0074, 0.0428], ["O", 0.7029, 0.772, 0.089], ["Pr", 0.4179, 0.1468, 0.2428], ["O", 0.5945, 0.4624, 0.8674], ["O", 0.6667, 0.7833, 0.7604], ["Pr", 0.7284, 0.0105, 0.6836], ["O", 0.0045, 0.2492, 0.1112], ["O", 0.2281, 0.5866, 0.0612], ["Zr", 0.0536, 0.1334, 0.2547], ["O", 0.9223, 0.183, 0.3657], ["O", 0.6916, 0.8649, 0.5432], ["Zr", 0.5284, 0.5636, 0.4585], ["O", 0.3036, 0.8099, 0.1541]]}, "structure_after_r2scan": {"lattice_angstrom": [[10.967, 0.119, -0.137], [0.119, 11.453, -0.238], [-0.137, -0.238, 11.258]], "sites_fractional": [["Pr", 0.9799, 0.1761, 0.5649], ["O", 0.7131, 0.1435, 0.5064], ["O", 0.17, 0.4913, 0.2792], ["Zr", 0.493, 0.4283, 0.7139], ["Pr", 0.2766, 0.3811, 0.425], ["Zr", 0.7317, 0.6928, 0.6411], ["Zr", 0.5555, 0.8496, 0.4202], ["Pr", 0.1938, 0.3826, 0.0886], ["O", 0.5056, 0.7173, 0.2901], ["O", 0.7072, 0.8585, 0.3138], ["O", 0.4704, 0.7277, 0.8949], ["Zr", 0.0109, 0.5728, 0.2837], ["O", 0.4532, 0.616, 0.0826], ["O", 0.6096, 0.5473, 0.6301], ["O", 0.1405, 0.0253, 0.1331], ["Zr", 0.3329, 0.609, 0.9168], ["Zr", 0.1621, 0.888, 0.2692], ["O", 0.9979, 0.5097, 0.0769], ["Pr", 0.7252, 0.0634, 0.3011], ["Zr", 0.203, 0.3804, 0.7747], ["O", 0.8902, 0.7282, 0.9663], ["O", 0.8673, 0.15, 0.7418], ["O", 0.207, 0.2464, 0.904], ["O", 0.9617, 0.6075, 0.4437], ["Zr", 0.8571, 0.3798, 0.1016], ["Pr", 0.7592, 0.3458, 0.3856], ["O", 0.3539, 0.5427, 0.7434], ["O", 0.4846, 0.3934, 0.5144], ["Zr", 0.6882, 0.6501, 0.2409], ["Pr", 0.8813, 0.8106, 0.4402], ["Pr", 0.3975, 0.1523, 0.8492], ["O", 0.7321, 0.2744, 0.1691], ["O", 0.7264, 0.5217, 0.0981], ["O", 0.8175, 0.2892, 0.946], ["Pr", 0.6822, 0.1271, 0.0069], ["Pr", 0.4931, 0.8454, 0.0779], ["O", 0.6977, 0.6645, 0.4446], ["Pr", 0.5352, 0.4139, 0.0784], ["O", 0.4818, 0.2187, 0.033], ["O", 0.6156, 0.4975, 0.3096], ["Pr", 0.0104, 0.175, 0.8989], ["O", 0.1628, 0.0866, 0.6374], ["O", 0.2829, 0.8798, 0.6294], ["O", 0.5711, 0.2329, 0.3422], ["O", 0.1687, 0.7188, 0.3283], ["Zr", 0.8767, 0.8372, 0.1226], ["Zr", 0.3316, 0.6083, 0.2233], ["O", 0.3775, 0.4359, 0.2094], ["O", 0.8707, 0.6945, 0.2392], ["O", 0.35, 0.9595, 0.9245], ["O", 0.1553, 0.0487, 0.376], ["O", 0.9714, 0.9094, 0.2814], ["Zr", 0.1911, 0.9071, 0.9926], ["O", 0.4723, 0.7376, 0.545], ["O", 0.819, 0.5665, 0.7557], ["Zr", 0.5296, 0.1983, 0.5222], ["Pr", 0.0031, 0.5435, 0.6319], ["O", 0.5212, 0.016, 0.3922], ["O", 0.1944, 0.7503, 0.8964], ["O", 0.1255, 0.5365, 0.8466], ["O", 0.9304, 0.9741, 0.568], ["O", 0.5697, 0.0254, 0.148], ["O", 0.3133, 0.8839, 0.4042], ["O", 0.9032, 0.4326, 0.2758], ["O", 0.6026, 0.2668, 0.6861], ["O", 0.5887, 0.0285, 0.845], ["Zr", 0.2894, 0.0344, 0.5245], ["O", 0.213, 0.2487, 0.2523], ["Pr", 0.4662, 0.8645, 0.7493], ["Pr", 0.7878, 0.3584, 0.7517], ["O", 0.1426, 0.7003, 0.5949], ["Pr", 0.6925, 0.6393, 0.9187], ["O", 0.4583, 0.0589, 0.626], ["Pr", 0.0735, 0.8818, 0.6937], ["O", 0.0246, 0.328, 0.7627], ["O", 0.3624, 0.3007, 0.7158], ["O", 0.8702, 0.3692, 0.5611], ["Zr", 0.2785, 0.7357, 0.4988], ["O", 0.0662, 0.8008, 0.0976], ["O", 0.164, 0.405, 0.5922], ["Zr", 0.0542, 0.6464, 0.9782], ["O", 0.0678, 0.9757, 0.881], ["O", 0.3527, 0.1857, 0.4506], ["O", 0.903, 0.7466, 0.6423], ["O", 0.3421, 0.4338, 0.9433], ["O", 0.3526, 0.5804, 0.4164], ["O", 0.825, 0.0024, 0.0986], ["O", 0.6891, 0.7616, 0.0969], ["Pr", 0.4187, 0.1438, 0.238], ["O", 0.5975, 0.4535, 0.8645], ["O", 0.6672, 0.7856, 0.7736], ["Pr", 0.7214, 0.0284, 0.6756], ["O", 0.0102, 0.2575, 0.1029], ["O", 0.2176, 0.601, 0.0758], ["Zr", 0.0646, 0.1506, 0.2436], ["O", 0.9189, 0.1826, 0.3506], ["O", 0.6834, 0.864, 0.5541], ["Zr", 0.5353, 0.565, 0.4622], ["O", 0.3001, 0.8478, 0.1497]]}, "run_times": ["r²SCAN and HSE06 on the channel's crystal in our DFT code (8 atoms): 8 s on 16 vCPUs (Intel Xeon).", "melt, quench and vibrations of the glass with PET-MAD, 6 runs (99 atoms): 1,091 to 2,233 s each on 4 vCPUs (AMD EPYC, Intel Xeon).", "r²SCAN relaxation of the glass in our DFT code, 6 runs (99 atoms): 152 to 2,165 s each on 16 vCPUs (AMD EPYC, Intel Xeon).", "levels of the glass in our DFT code, once with HSE06 and twice with dielectric-dependent PBE0, 6 runs (99 atoms): 219 to 411 s each on 16 vCPUs (AMD EPYC, Intel Xeon).", "melt and quench of the insulator on the channel with PET-MAD, 10 runs (268 atoms): 625 to 1,461 s each on 16 vCPUs (AMD EPYC, Intel Xeon).", "r²SCAN relaxation of the stack in our DFT code, 10 runs (364 atoms): 320 to 1,356 s each on 16 vCPUs (AMD EPYC, Intel Xeon)."]}